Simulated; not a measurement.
{"formula": "K2CaPbSb2", "space_group": "Ibam", "property": "electric field gradients and quadrupole couplings", "method": {"name": "r²SCAN+rVV10", "program": "dft", "known_error": "In our tests on 74 crystals, 83 quadrupole couplings of various elements lay typically 10% from the measured ones, and within 25% four times in five, though small ones can be far off."}, "notes": ["The gradients are for atoms at rest. Vzz is the tensor's principal value of largest size. A coupling is the size of eQVzz/h, for the isotope's tabulated quadrupole moment Q (Stone, IAEA, INDC(NDS)-0833, 2021).", "Spin–orbit coupling is left out, which can move the gradients at and beside Pb and Sb. In our tests it moved some heavy elements' by next to nothing, and Bi's in Bi₂Se₃ by over half.", "We haven't compared a gradient at Pb with measurement, so the known error doesn't cover it.", "The remaining notes are on the crystal's structure and ground state.", "Without spin–orbit coupling, the gap in r²SCAN+rVV10 of a compound of Pb, Bi or Po can be far wider than the real one, as it is in PbTe and Bi₂Te₃."], "caution": "Some of these results are doubtful; see the notes after them.", "values": {"sites": {"K": {"Vzz_1e21_V_per_m2": -0.46, "asymmetry": 0.36, "isotope": "39K", "quadrupole_coupling_size_MHz": 0.665, "highest_NQR_line_MHz": 0.34}, "Ca": {"Vzz_1e21_V_per_m2": -0.97, "asymmetry": 0.05, "isotope": "43Ca", "quadrupole_coupling_size_MHz": 0.958, "highest_NQR_line_MHz": 0.205}, "Pb": {"Vzz_1e21_V_per_m2": -9.52, "asymmetry": 0.04}, "Sb": {"Vzz_1e21_V_per_m2": 18.4, "asymmetry": 0.98, "isotope": "121Sb", "quadrupole_coupling_size_MHz": 241, "highest_NQR_line_MHz": 64.0}}}, "structure": {"cell": {"a": 7.259, "b": 16.797, "c": 7.467}, "sites": [["K", "8j", 0.2254, 0.3211, 0], ["Ca", "4a", 0, 0, 0.25], ["Pb", "4b", 0.5, 0, 0.25], ["Sb", "8j", 0.2397, 0.1094, 0]], "relaxed_in": "r²SCAN+rVV10", "starting_structure": "a calculated one from the Alexandria database"}, "ground_state": {"method": "r²SCAN+rVV10", "program": "dft", "energy_above_hull_meV_per_atom": 45, "magnetic_order": "none"}, "notes_on_the_results": {"notes": ["By Löwdin's projections, Sb's p orbital along the axis of Vzz holds 1.21 electrons, and the two across it 1.46 each on average. These counts move charge from anions to cations, so they compare only between sites with like neighbours, and to about 0.03 electron. In our tests such counts followed large changes of a gradient, but not always those of about 10%.", "Where the asymmetry is near 1, Vzz's sign and axis say little."]}, "run_times": {"this_property": ["r²SCAN+rVV10 single point with electric field gradients (12 atoms, 75 k-points): 26 s on 4 vCPUs (Intel Xeon).", "r²SCAN+rVV10 single point (12 atoms, 75 k-points): 39 s on 4 vCPUs (Intel Xeon).", "Together these used 4.3 vCPU-minutes."]}}